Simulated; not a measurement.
{"formula": "MgVF5", "space_group": "P2_1/c", "property": "electric field gradients and quadrupole couplings", "method": {"name": "r²SCAN+U (U = 1 eV on V)", "program": "dft", "known_error": "In our tests on 74 crystals, none a known magnet or with a U, 83 quadrupole couplings lay typically 10% from the measured ones, but small ones can be far off, and in four salts with nearly degenerate d orbitals Fe's Mössbauer splittings were mostly 1.6 to 3 times too large."}, "notes": ["The gradients are for atoms at rest. Vzz is the tensor's principal value of largest size. A coupling is the size of eQVzz/h, for the isotope's tabulated quadrupole moment Q (Stone, IAEA, INDC(NDS)-0833, 2021). A site's number counts its element's sites in the structure's order.", "The gradients are those of the magnetic state, whose order, uneven filling of the orbitals or slight distortion can give a site a gradient or an asymmetry that the structure's symmetry forbids. Where it makes a site's atoms differ, the largest is given. An NQR line leaves out the hyperfine field of that order, which would split it.", "The remaining notes are on the crystal's structure and ground state.", "In our tests on five chlorides and bromides, the gap in r²SCAN with a U was up to 1.5 eV too narrow. We have tested no fluoride, whose gap may be several eV too narrow.", "r²SCAN+U can choose the wrong magnetic order, or give one to a crystal that really has none."], "caution": "Some of these results are doubtful; see the notes after them.", "values": {"sites": {"Mg": {"Vzz_1e21_V_per_m2": 1.67, "asymmetry": 0.98, "isotope": "25Mg", "quadrupole_coupling_size_MHz": 8.03, "highest_NQR_line_MHz": 2.13}, "V": {"Vzz_1e21_V_per_m2": -6.52, "asymmetry": 0.23, "Vzz_axis": "towards a neighbouring F", "isotope": "51V", "quadrupole_coupling_size_MHz": 8.2, "highest_NQR_line_MHz": 1.75}, "F1": {"Vzz_1e21_V_per_m2": 7.59, "asymmetry": 0.39}, "F2": {"Vzz_1e21_V_per_m2": 5.92, "asymmetry": 0.67}, "F3": {"Vzz_1e21_V_per_m2": 9.2, "asymmetry": 0.31}, "F4": {"Vzz_1e21_V_per_m2": -7.73, "asymmetry": 0.72}, "F5": {"Vzz_1e21_V_per_m2": 8.26, "asymmetry": 0.25}}}, "structure": {"cell": {"a": 5.018, "b": 9.615, "c": 7.443, "beta": 109.61}, "sites": [["Mg", "4e", 0.0297, 0.0137, 0.2267], ["V", "4e", 0.3907, 0.2419, 0.6253], ["F", "4e", 0.0855, 0.1165, 0.609], ["F", "4e", 0.1425, 0.107, 1.0076], ["F", "4e", 0.2885, 0.6405, 0.3385], ["F", "4e", 0.3369, 0.171, 0.36], ["F", "4e", 0.3659, 0.5961, 0.7602]], "relaxed_in": "r²SCAN+U (U = 1 eV on V)", "starting_structure": "a calculated one from the Materials Project"}, "ground_state": {"method": "r²SCAN+U", "program": "dft", "energy_above_hull_meV_per_atom": 44, "magnetic_order": "ferromagnetic", "kind_of_order_is_decided_in_this_method": false}, "notes_on_the_results": {"notes": ["By Löwdin's projections, V's d orbitals hold 3.06 electrons, and dxy + dx²−y² − (dxz + dyz)/2 − dz² is −0.71, with z along the axis of Vzz. These counts move charge from anions to cations, so they compare only between sites with like neighbours, and to about 0.03 electron. A positive imbalance makes Vzz more positive, but uneven p orbitals, which aren't counted, often outweigh it.", "Where the asymmetry is near 1, Vzz's sign and axis say little.", "The remaining notes are on the crystal's structure and ground state.", "Another structure of this formula, one from the Materials Project in space group C2/c, lies 8 meV per atom below the crystal.", "The magnetic order is undecided, since the lowest states are too close to rank with confidence.", "The electrons with a U may settle in several states, and this is the lowest that a search found in this cell."]}, "run_times": {"this_property": ["r²SCAN+U single point with electric field gradients (28 atoms, 120 k-points, spin-polarised): 49 s on 16 vCPUs (AMD EPYC).", "r²SCAN+U single point (28 atoms, 120 k-points, spin-polarised): 62 s on 16 vCPUs (AMD EPYC).", "Together these used 30 vCPU-minutes."]}}